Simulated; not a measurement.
{"formula": "K3NO4", "space_group": "Pnma", "property": "Bader charges", "method": {"name": "r²SCAN, with Bader's analysis of the density", "program": "our DFT code", "known_error": "In our tests on over 100 crystals, our DFT code's and VASP's mean charges of an element differed by 0.01 e in the median, and by about 0.3 e at most, in perchlorates, where our DFT code's match a calculation with all the electrons."}, "notes": ["A Bader charge is not an oxidation state: in a salt it's usually smaller, and in an alloy it also counts how the atoms share the space.", "Our own script averages the atoms' charges, and gives any maximum of the density on a bond between two like atoms of a non-metal or metalloid to those atoms.", "The remaining notes are on the crystal's structure and ground state.", "The gap in r²SCAN is typically 20 to 30% too narrow, by our tests."], "values": {"mean_charges_e": {"K": 0.85, "N": 0.83, "O": -0.84}, "mean_basin_volumes_Å3": {"K": 19.0, "N": 4.1, "O": 15.0}}, "structure": {"cell": {"a": 10.86, "b": 7.934, "c": 5.679}, "sites": [["K", "4c", 0.0685, 0.25, 0.1252], ["K", "8d", 0.1435, 0.0081, 0.6761], ["N", "4c", 0.384, 0.25, 0.7874], ["O", "4c", 0.2728, 0.25, 0.9074], ["O", "4c", 0.4797, 0.25, 0.9505], ["O", "8d", 0.1077, 0.6062, 0.1497]], "relaxed_in": "r²SCAN", "starting_structure": "a measured one from the Crystallography Open Database"}, "ground_state": {"method": "r²SCAN", "program": "our DFT code", "energy_above_hull_meV_per_atom": 0, "magnetic_order": "none"}, "run_times": {"this_property": ["Our DFT code, r²SCAN single point with Bader charges (32 atoms, 90 k-points): 13 s on 16 vCPUs (AMD EPYC)."]}}